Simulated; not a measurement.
{"formula": "Y2Sc2Ga2O", "space_group": "I4/mmm", "property": "plasma frequency and Fermi velocity", "method": {"name": "r²SCAN", "program": "The DFT code and BoltzTraP2 26.3.1", "known_error": "In our tests on 28 metals, its plasma frequencies missed the measured ones by 13% in the median and were mostly too high, most of all in the magnets Fe and FeSn, at 1.7 and 2.6 times the measured."}, "notes": ["BoltzTraP2 interpolated the bands from 335 irreducible k-points. The sums over the Fermi surface are at 300 K, without spin–orbit coupling. The plasma frequency is Drude's, unscreened. All electrons are taken to have one mean free path λ, which isn't calculated. Correlations that make electrons heavier are left out."], "caution": "Some of these results are doubtful; see the notes after them.", "structure": {"cell": {"a": 4.295, "c": 15.4}, "sites": [["Y", "4e", 0, 0, 0.1685], ["Sc", "4c", 0, 0.5, 0], ["Ga", "4e", 0, 0, 0.3693], ["O", "2a", 0, 0, 0]], "relaxed_in": "r²SCAN", "starting_structure": "a calculated one from the Alexandria database"}, "values": {"plasma_frequency_eV": 1.48, "rms_fermi_velocity_1e5_m_per_s": 2.93, "resistivity_times_mean_free_path_1e-16_ohm_m2": 80.5, "lowest_plasma_frequency_eV": 1.25, "highest_plasma_frequency_eV": 1.84, "resistivity_times_mean_free_path_along_best_axis_1e-16_ohm_m2": 65.3, "resistivity_times_mean_free_path_along_worst_axis_1e-16_ohm_m2": 91.2}, "ground_state": {"method": "r²SCAN", "program": "dft", "energy_above_hull_meV_per_atom": 0, "magnetic_order": "none"}, "notes_on_the_results": {"notes": ["The plasma frequency is 1.25 eV in the ab plane and 1.84 along c, with a root mean square of 1.48. On their own k-mesh, these sums have 0.20 states per eV and atom at the Fermi level.", "The resistivity times λ is 91.2 × 10⁻¹⁶ Ω m² in the ab plane and 65.3 along c, with a harmonic mean of 80.5.", "In this method it has few carriers, whose number rests on a slight overlap of the bands, so these figures are only rough."]}, "run_times": {"this_property": ["r²SCAN single point with band energies, 2 runs (7 atoms, 400 k-points): 10 s (bands at 60 k-points) and 19 s (bands at 161 k-points) on 4 vCPUs (AMD EPYC).", "r²SCAN single point with band energies, 3 runs (7 atoms, 400 k-points): from 9 s (bands at 320 k-points) to 12 s (bands at 335 k-points) on 16 vCPUs (AMD EPYC), summing to 32 s.", "BoltzTraP2, band interpolation and Boltzmann transport, 3 runs (7 atoms, 4 bands): from 2 s (60 irreducible k-points) to 3 s (335 irreducible k-points) on 4 vCPUs (Intel Xeon), summing to 7 s.", "Together these used 11 vCPU-minutes."]}}